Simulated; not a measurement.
{"formula": "Au3Sn2Ge", "space_group": "Cmc2_1", "property": "relaxed structure and formation energy", "method": {"name": "r²SCAN", "program": "our DFT code", "known_error": "On alloys and other crystals with few anions or none in our tests, it missed measured formation enthalpies by 0.05 eV per atom and volumes by 1.5% on average. Its competing phases and elements may have used any of our builds. Put on one zero, their energies agreed within 0.13 meV per atom in nine of ten, but about one magnetic run in fifty ended in another state."}, "notes": ["DFT took every step of the relaxation. No distortion of lower symmetry was looked for, except any that an order of spins or orbitals brings, so the crystal may be unstable against one.", "The values with spin–orbit coupling rest on a further run, with no atom moved. All the others leave it out. In our tests on six compounds, our DFT code and VASP differed by 0.01 eV per atom on average in the coupling's effect on the formation energy.", "The hull is built from a list of measured and predicted phases of these elements, in the same method. Most of those were relaxed by a learned potential and then loosely by DFT, which in a few left the potential's cell as it was.", "In our tests the cohesive energies of 22 transition metals missed by 0.4 eV per atom on average, and a compound carries its elements' errors in proportion.", "The states at the Fermi level are averaged over about 0.1 eV.", "A label such as Au1 counts that element's sites, in the structure's order.", "The formation energy is relative to fcc Au, grey Sn and diamond Ge.", "Our list of phases has no other structure of this formula, so none was compared.", "r²SCAN puts grey tin, the reference for Sn, about 0.1 eV per atom too far below white tin, the metal (against the real difference in Mehl et al., arXiv:2010.07168). So a metal's formation energy can be about 0.1 eV too high for each Sn atom, as our fit to measured intermetallics also finds, with a wide scatter. That changes its energy above the hull only where elemental Sn is a competing phase."], "caution": "Some of these results are doubtful; see the notes after them.", "structure": {"cell": {"a": 11.293, "b": 8.631, "c": 5.506}, "sites": [["Au", "4a", 0, 0.0697, 0], ["Au", "8b", 0.1422, 0.4335, 0.4887], ["Sn", "8b", 0.1764, 0.1381, 0.659], ["Ge", "4a", 0, 0.347, 0.1443]], "relaxed_in": "r²SCAN", "before_relaxation": {"source": "a calculated one from the Alexandria database", "space_group": "Cmc2_1", "cell": {"a": 11.347, "b": 8.793, "c": 5.563}, "sites": [["Au", "4a", 0, 0.068, 0], ["Au", "8b", 0.1422, 0.4353, 0.4897], ["Sn", "8b", 0.1767, 0.1409, 0.6558], ["Ge", "4a", 0, 0.3447, 0.1428]]}}, "values": {"formation_energy_eV_per_atom": -0.011, "energy_above_hull_meV_per_atom": 76, "cohesive_energy_eV_per_atom": 3.46, "band_gap_eV": 0.0, "states_at_fermi_level_per_eV_per_atom": 0.4, "unenhanced_sommerfeld_coefficient_mJ_per_K2_per_mol_of_atoms": 0.94, "density_g_per_cm3": 11.15, "volume_Å3_per_atom": 22.36, "magnetic_order": "none", "formation_energy_with_spin_orbit_eV_per_atom": -0.024, "band_gap_with_spin_orbit_eV": 0.0, "states_at_fermi_level_with_spin_orbit_per_eV_per_atom": 0.41, "dimensions_of_bonding": 3, "is_polar": true, "nearest_neighbours_Å": {"Au–Ge": 2.52, "Au–Sn": 2.74}, "neighbours": {"Au1": "1 Ge at 2.52 Å, 4 Sn (2 at 2.80 and 2 at 2.82 Å) and 2 Au at 3.00 Å", "Au2": "2 Ge at 2.59 and 2.63 Å, 3 Sn (1 at 2.74, 1 at 2.81 and 1 at 2.86 Å) and 3 Au (2 at 2.98 and 1 at 3.21 Å)", "Sn": "5 Au at 2.74 to 2.86 Å", "Ge": "5 Au (1 at 2.52, 2 at 2.59 and 2 at 2.63 Å)"}, "shortest_distances_of_other_pairs_Å": {"Sn–Sn": 3.64, "Sn–Ge": 3.66, "Ge–Ge": 3.82}, "lowest_mixture_of_other_formulas": [{"formula": "AuSn", "space_group": "P6_3/mmc", "share_of_atoms": 0.667, "formation_energy_eV_per_atom": -0.13, "structure_is_from": "the Materials Project"}, {"formula": "Au", "share_of_atoms": 0.167}, {"formula": "Ge", "share_of_atoms": 0.167}], "energy_above_that_mixture_meV_per_atom": 76, "lower_form_from_a_second_start": {"space_group": "Cmcm", "cell": {"a": 12.675, "b": 7.39, "c": 5.606}, "sites": [["Au", "4a", 0, 0, 0], ["Au", "8e", 0.3458, 0, 0], ["Sn", "8g", 0.1705, 0.1647, 0.25], ["Ge", "4c", 0, 0.6734, 0.25]]}}, "notes_on_the_results": {"notes": ["Started from a learned potential's guess instead, DFT relaxes the crystal into another form, with space group Cmcm and 21.88 Å³ per atom, which is 28 meV per atom lower, and which the energy above the hull doesn't count.", "Neighbours in that form: Au1 has 2 Ge at 2.79 Å, 2 Au at 2.80 Å and 4 Sn at 2.85 Å. Au2 has 2 Ge at 2.72 Å, 2 Au at 2.80 Å and 4 Sn (2 at 2.85 and 2 at 2.90 Å). Sn has 6 Au (4 at 2.85 and 2 at 2.90 Å). Ge has 6 Au (4 at 2.72 and 2 at 2.79 Å). The shortest Sn–Sn distance is 3.68 Å, Sn–Ge 3.74 Å and Ge–Ge 3.80 Å.", "The other values and the later notes are of the crystal, and not of that form.", "No lower state came from starting with parallel spins."]}, "run_times": {"relaxation_and_ground_state": ["The learned potential PET-MAD, first guess at the structure, which DFT may not use (12 atoms): 12 s on 4 vCPUs (AMD EPYC).", "Our DFT code, r²SCAN single point, 8 runs (12 atoms): from 18 s (120 k-points, light settings) to 55 s (120 k-points, spin-polarised, light settings) on 4 vCPUs (Intel Xeon), summing to 5.2 min.", "Our DFT code, r²SCAN single point (12 atoms, 336 k-points): 31 s on 16 vCPUs (Intel Xeon).", "Our DFT code, r²SCAN relaxation, 5 runs (12 atoms): from 16 s (336 k-points, 5 steps) to 48 s (175 k-points, 8 steps) on 16 vCPUs, summing to 2.2 min.", "Our DFT code, r²SCAN relaxation (12 atoms, 54 k-points, 4 steps): 41 s on 4 vCPUs (Intel Xeon).", "Our DFT code, r²SCAN single point with band energies (12 atoms, 192 k-points, bands at 137 k-points): 17 s on 16 vCPUs (AMD EPYC).", "Our DFT code, r²SCAN single point with density of states (12 atoms, 90 k-points, 720-point k-mesh for the density of states): 17 s on 16 vCPUs (Intel Xeon).", "Our DFT code, r²SCAN+SOC single point with density of states (12 atoms, 90 k-points, 720-point k-mesh for the density of states): 48 s on 16 vCPUs (AMD EPYC).", "Together these used 89 vCPU-minutes."]}}